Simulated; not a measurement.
{"formula": "Ca2U2O7", "space_group": "P-1", "property": "relaxed structure and formation energy", "method": {"name": "r²SCAN+U (U = 1 eV on uranium)", "program": "dft", "known_error": "On oxides and halides of Ce and uranium in our tests, it missed measured formation enthalpies by 0.04 eV per atom on average."}, "notes": ["A learned potential took the relaxation's first steps, and DFT finished it. No distortion of lower symmetry was looked for, except any that an order of spins or orbitals brings, so the crystal may be unstable against one.", "The values with spin–orbit coupling rest on a further run, with no atom moved and the spins started along c. All the others leave it out.", "The hull is built from a list of measured and predicted phases of these elements, in the same method. Most of those were relaxed by a learned potential and then loosely by DFT, which in a few left the potential's cell as it was.", "The energies of the metals with a U, and of O₂, F₂ and Cl₂, each have a shift that is fitted to measured formation enthalpies.", "A label such as Ca1 counts that element's sites, in the structure's order.", "The formation energy is relative to fcc Ca, uranium's fitted energy and O₂'s fitted energy.", "The moments on uranium are the spins alone, without the orbital moment, which opposes the spin and is usually as large or larger. The real moments on uranium, and their order, may be quite different, or they may vanish.", "Uranium has no stable isotope, so this crystal is radioactive.", "The formation energy isn't corrected for spin–orbit coupling.", "In our tests on UO₂, CeO₂ and CeF₃, the gap in r²SCAN+U was about 1 to 3 eV too narrow (against the measured gaps in Chen and Kaltsoyannis, J. Phys. Chem. C 126, 11426, 2022; Lukens et al., Chemical Science, 2023; and Itoh et al., Journal of Luminescence, 2009).", "With spin–orbit coupling a gap in r²SCAN+U is usually too narrow, so it needn't be nearer the real one than the gap without.", "r²SCAN+U can choose the wrong magnetic order, or give one to a crystal that really has none."], "caution": "Some of these results are doubtful; see the notes after them.", "values": {"formation_energy_eV_per_atom": -3.559, "energy_above_hull_meV_per_atom": 0, "band_gap_eV": 1.48, "gap_is_direct": true, "least_direct_gap_eV": 1.48, "density_g_per_cm3": 6.9, "volume_Å3_per_atom": 14.61, "magnetic_order": "ferromagnetic", "kind_of_order_is_decided_in_this_method": false, "net_moment_μB_per_formula_unit": 2.0, "band_gap_with_spin_orbit_eV": 1.29, "dimensions_of_bonding": 3, "is_polar": false, "nearest_neighbours_Å": {"U–O": 1.96, "Ca–O": 2.34}, "neighbours": {"Ca1": "7 O at 2.34 to 2.62 Å", "Ca2": "8 O at 2.36 to 2.66 Å [distorted CaO₈ cube]", "U1 and U2": "6 O at 2.00 to 2.23 Å [UO₆ octahedron, uneven bonds, angles 77 to 103°]", "U3": "7 O (2 at 1.96 to 1.97 and 5 at 2.24 to 2.56 Å, the nearest two 176° apart)", "O1 and O2": "3 U (2 at 2.20 to 2.25 and 1 at 2.55 to 2.56 Å) and 1 Ca at 2.42 to 2.58 Å", "O3": "3 U (1 at 2.15, 1 at 2.20 and 1 at 2.41 Å) and 1 Ca at 2.61 Å", "O4, O5, O6 and O7": "1 U at 1.96 to 2.08 Å and 3 Ca at 2.34 to 2.66 Å"}, "shortest_distances_of_other_pairs_Å": {"Ca–U": 3.59, "Ca–Ca": 3.76, "U–U": 3.76}, "lowest_mixture_of_other_formulas": [{"formula": "CaU3O8", "space_group": "Cmmm", "share_of_atoms": 0.545, "formation_energy_eV_per_atom": -3.587, "structure_is_by_analogy": true}, {"formula": "Ca3UO6", "space_group": "R-3", "share_of_atoms": 0.455, "formation_energy_eV_per_atom": -3.427, "structure_is_from": "the Materials Project"}], "energy_above_that_mixture_meV_per_atom": -45}, "structure": {"cell": {"a": 6.383, "b": 6.858, "c": 7.855, "alpha": 89.66, "beta": 72.17, "gamma": 79.62}, "sites": [["Ca", "2i", 0.469, 0.2577, 0.3802], ["Ca", "2i", 0.4931, 0.2356, 0.8769], ["U", "1a", 0, 0, 0], ["U", "1b", 0, 0, 0.5], ["U", "2i", 0.013, 0.5276, 0.2461], ["O", "2i", 0.0647, 0.3016, 0.0244], ["O", "2i", 0.067, 0.3054, 0.4456], ["O", "2i", 0.0713, 0.8663, 0.2298], ["O", "2i", 0.3153, 0.4459, 0.6714], ["O", "2i", 0.3323, 0.9223, 0.4464], ["O", "2i", 0.3407, 0.4795, 0.1682], ["O", "2i", 0.3466, 0.9288, 0.8889]], "relaxed_in": "r²SCAN+U (U = 1 eV on uranium)", "before_relaxation": {"source": "a guess, made by putting other elements into another crystal's structure, and relaxing or resizing it with learned potentials", "space_group": "P-1", "cell": {"a": 6.414, "b": 6.82, "c": 7.832, "alpha": 89.72, "beta": 72.35, "gamma": 79.73}, "sites": [["Ca", "2i", 0.4689, 0.2592, 0.3803], ["Ca", "2i", 0.4925, 0.2369, 0.8763], ["U", "1a", 0, 0, 0], ["U", "1b", 0, 0, 0.5], ["U", "2i", 0.0129, 0.5278, 0.2457], ["O", "2i", 0.0631, 0.303, 0.0234], ["O", "2i", 0.0654, 0.306, 0.4458], ["O", "2i", 0.0727, 0.8652, 0.23], ["O", "2i", 0.3151, 0.4472, 0.6711], ["O", "2i", 0.3302, 0.923, 0.4474], ["O", "2i", 0.3403, 0.4774, 0.1677], ["O", "2i", 0.3428, 0.9303, 0.8893]]}}, "notes_on_the_results": {"notes": ["Another state ties with parallel spins, which are shown by convention.", "The lowest orders that were compared lie within 1 meV per magnetic atom of each other, so in this method the crystal would order only below about 10 K, if at all, unless other pairs of spins couple more strongly.", "Through its 7 O, Ca1 shares edges with 6 Ca and 3 U, and corners with 3 U. Through its 8 O, Ca2 shares edges with 6 Ca and 6 U. Through their 6 O, U1 and U2 each share edges with 4 Ca and 2 U, and corners with 2 Ca and 4 U (U–O–U 129 to 137°). Through its 7 O, U3 shares edges with 5 Ca and 4 U, and corners with 1 Ca and 2 U.", "Learned potentials relaxed some other structures of this formula and put them higher, and DFT didn't calculate them. The nearest is in space group Imma, and is estimated to lie about 80 meV per atom higher.", "The relaxed crystal is itself among the listed phases, one built by analogy with a form of Rb₂U₂O₇.", "The magnetic order is undecided, since the lowest states are too close to rank with confidence.", "The gap depends on the order: in r²SCAN+U and on the same k-points, another state, with opposed spins and no net moment, has a gap that is 0.19 eV wider.", "Occupations of the f shells' natural orbitals, out of 1 for each spin, with U = 1 eV on uranium: U1, majority 0.99, 0.30, 0.21, 0.19, 0.09, 0.08, 0.06 and minority 0.23, 0.17, 0.14, 0.09, 0.08, 0.06, 0.00; U2, majority 0.99, 0.36, 0.19, 0.17, 0.09 × 2, 0.05 and minority 0.29, 0.15 × 2, 0.09, 0.08, 0.05, 0.00; U3, majority 0.99, 0.40, 0.16, 0.15, 0.10, 0.06, 0.04 and minority 0.33, 0.14 × 2, 0.09, 0.05, 0.04, 0.01. These 5f orbitals are found without spin–orbit coupling, which would mix them, so the real states are combinations of them.", "The electrons with a U may settle in several states, and this is the lowest that a search found in this cell.", "The band gap is direct, at the zone-boundary point k = (0, 0.5, 0). Both edges of the gap belong to the majority spin. The conduction bands are as low at the zone-boundary point k = (0.5, 0.5, 0), to within 0.01 eV. Here k is in the reciprocal axes of the conventional cell."]}, "run_times": {"relaxation_and_ground_state": ["The learned potential PET-OMat, first guess at the structure, which DFT may not use (22 atoms): 11 s on 4 vCPUs (AMD EPYC).", "r²SCAN+U single point, 23 runs (spin-polarised): from 22 s (22 atoms, 24 k-points, light settings) to 8.2 min (44 atoms, 72 k-points) on 16 vCPUs (Intel Xeon), summing to 44 min.", "r²SCAN+U single point, 10 runs (22 atoms, 18 k-points, light settings): from 21 s to 73 s (spin-polarised) on 4 vCPUs, summing to 6.1 min.", "r²SCAN+U search for the lowest filling of the orbitals, 2 runs (22 atoms, 12 k-points, spin-polarised, light settings): 1.7 to 2.5 min each on 4 vCPUs (Intel Xeon).", "r²SCAN+U relaxation (22 atoms, 36 k-points, spin-polarised, 7 steps): 4.1 min on 16 vCPUs (Intel Xeon).", "r²SCAN+U single point with band energies, 4 runs (22 atoms, spin-polarised): from 25 s (18 k-points, bands at 16 k-points) to 3.1 min (144 k-points, bands at 67 k-points) on 16 vCPUs, summing to 8.1 min.", "r²SCAN+U+SOC single point with band energies, 2 runs (22 atoms, 18 k-points): 4.5 min (bands at 16 k-points) and 26 min (with a search for the band edges over many further k-points) on 16 vCPUs (Intel Xeon).", "Together these used 24 vCPU-hours."]}}